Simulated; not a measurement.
{"formula": "C24H32FeN8O4", "space_group": "P-1", "property": "magnetic ground state among collinear orders", "method": {"name": "r²SCAN+rVV10", "program": "dft", "known_error": "On insulators without a U in our tests, it told rightly whether a magnet has a net moment or is an antiferromagnet in 124 of 135, missed measured ordered moments by 0.4 μB on average, and gave an order to 9 of 22 that really have none. Its competing phases and elements may have used one too. Put on one zero, their energies agreed within 0.13 meV per atom in nine of ten, but about one magnetic run in fifty ended in another state."}, "notes": ["The moments are spins alone, and a site's is that within a sphere whose radius is about 0.4 of its atom's shortest bond.", "A label such as O1 counts that element's sites, in the structure's order.", "Without a U, the gap in r²SCAN+rVV10 of a compound with moments on an open d shell can be several times too narrow."], "caution": "Some of these results are doubtful; see the notes after them.", "values": {"magnetic_order": "antiferromagnetic", "kind_of_order_is_decided_in_this_method": true, "net_moment_μB_per_formula_unit": 0.0, "site_moments_μB": {"Fe": [3.48, -3.48], "O1": [0.03, -0.03]}, "list_of_orders": [{"order": "the ground state's order (spins opposed in all of the Fe–Fe pairs at 7.29 Å, none at 8.62 Å and all at 11.31 Å)", "energy_meV_per_magnetic_atom": -7.2}, {"order": "spins opposed in all of the Fe–Fe pairs at 7.29 Å, all at 8.62 Å and all at 11.31 Å", "energy_meV_per_magnetic_atom": -7.2}, {"order": "spins opposed in all of the Fe–Fe pairs at 7.29 Å, none at 8.62 Å and none at 11.31 Å", "energy_meV_per_magnetic_atom": -7.0}, {"order": "spins opposed in all of the Fe–Fe pairs at 7.29 Å, all at 8.62 Å and none at 11.31 Å", "energy_meV_per_magnetic_atom": -6.9}, {"order": "parallel spins", "energy_meV_per_magnetic_atom": 0}]}, "structure": {"cell": {"a": 7.291, "b": 8.616, "c": 11.312, "alpha": 78.6, "beta": 89.53, "gamma": 69.92}, "sites": [["N", "2i", 0.1664, 0.593, 0.4731], ["N", "2i", 0.2022, 0.9897, 0.1311], ["N", "2i", 0.2135, 0.99, 0.8779], ["N", "2i", 0.2809, 0.4724, 1.0187], ["H", "2i", 0.0058, 0.3989, 0.6775], ["H", "2i", 0.0565, 0.2047, 0.6309], ["H", "2i", 0.0166, 0.7903, 0.5503], ["H", "2i", 0.1324, 0.6647, 0.8782], ["H", "2i", 0.1557, 0.716, 0.2908], ["H", "2i", 0.2523, 0.3407, 0.1916], ["H", "2i", 0.2485, 0.3425, 0.4516], ["H", "2i", 0.3183, 0.5222, 0.1874], ["H", "2i", 0.283, 0.2507, 0.9679], ["H", "2i", 0.2478, 0.9205, 0.4082], ["H", "2i", 0.2504, 0.9261, 0.6248], ["H", "2i", 0.2989, 0.4128, 0.8477], ["H", "2i", 0.3771, 0.3769, 0.571], ["H", "2i", 0.4293, 0.4364, 0.4179], ["H", "2i", 0.493, 0.3329, 0.1583], ["H", "2i", 0.5052, 0.2922, 0.9508], ["Fe", "1a", 0, 0, 0], ["C", "2i", 0.06, 0.6808, 0.3576], ["C", "2i", 0.1338, 0.6649, 0.57], ["C", "2i", 0.164, 0.6307, 0.9766], ["C", "2i", 0.3393, 0.4137, 0.1469], ["C", "2i", 0.3141, 0.4279, 0.4787], ["C", "2i", 0.3457, 0.3498, 0.9414], ["C", "2i", 0.3397, 0.9863, 0.1852], ["C", "2i", 0.3435, 1.0019, 0.8202], ["C", "2i", 0.3576, 0.9571, 0.4481], ["C", "2i", 0.3583, 0.9613, 0.5698], ["C", "2i", 0.5015, 0.9867, 0.2479], ["C", "2i", 0.4999, 0.9947, 0.3757], ["O", "2i", 0.0969, 0.7334, 0.0434], ["O", "2i", 0.2193, 0.6029, 0.6706]], "relaxed_in": "r²SCAN+rVV10", "starting_structure": "a measured one from the Crystallography Open Database"}, "ground_state": {"method": "r²SCAN+rVV10", "program": "dft", "energy_above_hull_meV_per_atom": 206}, "notes_on_the_results": {"notes": ["By their coarse meshes of k-points, the list's energies can be several meV off.", "The crystal's relaxation moved far from the starting structure.", "Spins are opposed in all of the Fe–Fe pairs at 7.29 Å and in none at 8.62 Å. The spins form alternating (1 0 −1) layers, 6.0 Å apart. With its spins parallel, the net moment is 4.00 μB per formula unit, which counts the spin outside the spheres too.", "This is the lowest state found from nine collinear starts. The list's distances and energies, per Fe, are from rougher runs with fewer k-points, on the structure relaxed from parallel spins. With the two compared states relaxed and with the full k-points, this state lies 7.0 meV per Fe below parallel spins. The list leaves out further states, from −1.4 up.", "Other spin states of Fe were relaxed from the one that is given, of a net 4 μB per Fe, with any net moment held. They kept its symmetry, so another distortion could lower them. The state without spin polarisation lies 138 meV per Fe higher. The state of 2 μB lies 495 meV per Fe higher."]}}